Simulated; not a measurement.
{"material": "amorphous SiO₂/largely crystalline HfO₂ with an oxide layer of 50% Li and 50% Lu", "family": "dipole layers between amorphous silica and largely crystalline hafnia", "design": {"dopant": "Li", "codopant": "Lu", "share": 50}, "added_cations_1e14_per_cm2": {"Li": 3.63, "Lu": 3.63}, "method": "Learned potentials made this structure. NEP89 quenched the two films, and PET-MAD relaxed them, and then, with every mass set to 25 u, melted the middle of the stack at 5000 K, held it at 3200 K for 4.5 ps, cooled it to 1400 K in 9 ps and then to 100 K, and relaxed it. r²SCAN at 500 eV (PAW, Γ point, dipole correction) then relaxed it for up to 12 steps, towards 0.12 eV/Å. Atoms tagged 0 stayed where the potentials put them, and those tagged 2 moved as one body. The undoped stacks' and crystalline oxides' values were calculated beforehand in the DFT code, with the same PAW files. A threshold shift is the vacuum step of a blank, which is the same stack with a layer of HfO₂, less this stack's.", "check_against_measurements": "This method missed its check: for six elements, differences between mean shifts were 0.32 V off, where 0.25 was allowed and predicting no change gives 0.44. That supports a large change's direction, and not its size. The other quantities are unchecked. No measured shift was compared for Li. No measured shift was compared for Lu.", "limits": "There is no silicon channel, gate metal or fixed charge, and the layer was put at the interface by hand. The potentials have no explicit long-range electrostatics. PET-MAD's energies favour large dipoles more than r²SCAN's do, so it probably exaggerates differences between layers. The slab's free faces can set its gap. The melt's height is fixed by an assumed volume for each oxide, which the added thickness mostly repeats.", "note": "This is one small glass. Its step scatters from glass to glass by 0.6 to 1.2 V, depending on the layer, so only the mean of many is a prediction. A state's shares are as the DFT code divides it among the atoms, and another division would give other shares.", "zero_of_the_shifts": "The blank only adds HfO₂ to HfO₂, which should shift nothing, yet its vacuum step lies 0.26 ± 0.05 V from that of the stack with no layer, for an unknown cause. So the zero of these shifts is unsure by about that much, and those from the blank were mostly more negative than the measured ones.", "threshold_shift_of_all_cells_V": {"mean": -0.632, "standard_error": 0.084, "cells": 128, "mean_from_the_stack_with_no_layer": -0.367}, "r2SCAN": {"vacuum_step_hafnia_less_silica_eV": -0.264, "slab_gap_eV": 4.508, "highest_filled_state_shares": {"Si": 0.01, "O": 0.95, "Hf": 0.03, "Lu": 0.0, "Li": 0.0}, "lowest_empty_state_shares": {"Si": 0.0, "O": 0.39, "Hf": 0.6, "Lu": 0.0, "Li": 0.01}, "threshold_shift_V": -0.132, "largest_force_left_eV_per_angstrom": 0.111, "dopants": {"Li": {"effective_coordination_number": 3.51, "oxygen_bond_angstrom": 1.973, "share_of_its_oxygens_on_Si": 0.38, "share_of_its_oxygens_on_Hf": 0.92}, "Lu": {"effective_coordination_number": 4.8, "oxygen_bond_angstrom": 2.162, "share_of_its_oxygens_on_Si": 0.38, "share_of_its_oxygens_on_Hf": 0.69}}, "Si_O_Si_bridges": 41, "oxygens_on_one_Si": 15, "O_O_bonds": 0}, "structure_from_the_learned_potentials": {"cell_angstrom": [10.5, 10.5, 29.0], "elements": "Si O O Si Si Si Si O O Si Si O Si O O O O O O Si O O Si O O O O Si O Si O Si O O O O O O Si O O O Si O Si O Si Si O Si O Si Si O O Si O O O O O O O Si O Si O O O O O O O O O O Hf O O O O O O Hf Hf O Hf Hf Hf Hf O Hf O O Hf Hf Hf O O O O O O Hf Hf O O O O O O O Hf O O Hf O O O O O Hf O Hf O O O O O O O Hf O Hf O Hf Hf O O O Hf O Hf Hf O Lu O O Li O O Li O O Lu Lu Li Li O Lu", "tags": "1110011111001010100011011001101010001010101110000111001010011011011101011112112112111111121112112111212211211121221112212111221212211211211122111111111111111111", "positions_angstrom": [[10.496, 8.702, 13.44], [3.275, 5.834, 13.028], [1.081, 7.604, 12.677], [3.596, 3.694, 6.584], [5.059, 10.08, 8.404], [8.701, 4.425, 11.71], [10.31, 5.824, 14.88], [10.385, 9.716, 12.111], [3.304, 2.19, 13.171], [1.685, 6.1, 12.597], [6.963, 6.134, 8.172], [6.933, 4.547, 8.462], [0.015, 9.237, 10.597], [4.485, 0.013, 5.194], [5.806, 6.103, 12.665], [4.47, 0.942, 7.708], [5.391, 0.716, 12.211], [0.477, 1.61, 7.851], [4.698, 9.013, 7.256], [1.615, 8.083, 7.043], [3.818, 8.357, 15.059], [10.275, 5.813, 9.292], [4.222, 6.594, 6.537], [10.175, 4.016, 11.187], [7.708, 3.637, 10.75], [10.227, 4.294, 7.193], [6.672, 10.283, 8.571], [3.05, 9.292, 10.824], [3.689, 0.789, 15.219], [5.058, 1.201, 6.191], [8.394, 3.914, 13.197], [3.952, 9.093, 5.793], [10.064, 10.493, 9.677], [4.401, 7.62, 5.256], [2.312, 8.982, 5.834], [0.42, 6.954, 6.971], [0.244, 5.046, 16.243], [8.428, 6.353, 7.469], [4.342, 3.327, 9.712], [5.656, 6.439, 7.28], [1.582, 8.869, 10.267], [4.059, 3.789, 8.132], [3.893, 1.334, 11.897], [3.528, 2.174, 10.533], [7.156, 3.225, 9.319], [4.502, 2.638, 5.74], [7.608, 0.792, 7.672], [0.862, 3.185, 7.668], [8.03, 2.126, 8.543], [7.965, 7.421, 10.832], [3.751, 8.148, 11.653], [0.658, 4.769, 10.154], [9.959, 5.845, 7.71], [2.048, 3.235, 6.568], [9.378, 8.084, 10.357], [10.395, 0.1, 8.105], [7.032, 6.983, 9.564], [1.39, 3.783, 9.095], [3.802, 5.15, 5.936], [4.154, 9.771, 9.701], [2.822, 0.086, 11.845], [8.996, 0.065, 7.243], [4.458, 4.542, 10.851], [4.418, 4.521, 17.221], [0.916, 9.347, 7.844], [4.644, 5.007, 12.422], [5.746, 2.544, 9.594], [7.108, 8.522, 11.706], [6.688, 1.162, 6.356], [1.698, 5.563, 11.077], [2.917, 7.122, 7.452], [8.407, 6.053, 11.686], [6.618, 8.293, 19.765], [1.471, 3.585, 19.169], [9.449, 9.843, 19.047], [6.784, 0.194, 23.806], [8.664, 5.272, 17.149], [0.963, 9.711, 14.322], [8.714, 5.97, 22.166], [10.086, 5.707, 18.713], [1.42, 1.579, 16.793], [9.978, 3.93, 21.425], [5.096, 3.898, 13.513], [7.07, 10.199, 12.852], [8.802, 2.466, 14.546], [8.694, 5.711, 15.038], [2.927, 1.201, 18.109], [5.635, 6.555, 18.93], [0.296, 2.412, 20.369], [5.312, 5.77, 22.676], [9.207, 7.531, 20.091], [5.578, 2.278, 20.877], [8.585, 7.373, 17.098], [3.625, 9.362, 22.634], [5.857, 10.021, 19.016], [10.355, 5.872, 20.838], [7.651, 7.548, 21.46], [3.818, 10.114, 19.74], [6.348, 1.642, 15.113], [8.826, 0.901, 16.26], [6.696, 4.772, 23.65], [3.261, 3.761, 16.292], [0.416, 7.471, 21.93], [5.544, 9.813, 22.616], [2.934, 8.316, 18.714], [4.842, 0.829, 17.519], [7.458, 2.637, 21.716], [6.219, 6.039, 20.893], [6.664, 1.615, 19.077], [3.761, 7.332, 20.258], [2.036, 2.433, 21.551], [1.158, 8.35, 19.617], [2.788, 0.505, 21.378], [6.11, 7.841, 22.786], [1.714, 7.174, 17.515], [10.186, 7.828, 18.247], [3.914, 2.221, 19.693], [6.43, 0.226, 20.999], [4.67, 4.057, 21.653], [4.144, 4.742, 18.864], [3.558, 6.502, 23.178], [2.957, 4.037, 20.463], [4.86, 6.035, 16.963], [10.304, 0.69, 17.649], [8.593, 9.228, 22.077], [9.937, 0.762, 21.521], [4.904, 8.458, 17.888], [8.949, 2.357, 23.755], [6.814, 10.062, 17.13], [1.885, 5.596, 21.143], [4.505, 1.248, 22.202], [4.615, 2.624, 14.927], [7.13, 5.434, 18.369], [8.226, 0.886, 22.636], [0.225, 2.481, 14.522], [10.237, 9.277, 20.913], [8.351, 4.013, 22.851], [9.499, 2.074, 18.858], [1.421, 0.769, 19.444], [2.765, 9.786, 17.248], [2.508, 7.629, 21.934], [1.503, 9.56, 21.682], [6.955, 1.85, 17.059], [4.845, 9.789, 16.059], [10.466, 9.291, 16.807], [1.745, 1.105, 14.194], [5.567, 3.404, 16.811], [8.23, 3.369, 16.425], [1.235, 5.189, 17.87], [8.877, 8.834, 13.827], [8.368, 1.045, 13.263], [1.231, 3.428, 15.986], [0.7, 5.255, 13.613], [6.227, 9.321, 14.47], [1.829, 8.424, 15.775], [8.411, 9.13, 15.87], [7.391, 5.548, 13.664], [8.341, 0.938, 19.737], [0.138, 7.421, 14.894], [4.863, 7.829, 13.277]]}, "structure_after_r2SCAN": {"cell_angstrom": [10.5, 10.5, 29.0], "elements": "Si O O Si Si Si Si O O Si Si O Si O O O O O O Si O O Si O O O O Si O Si O Si O O O O O O Si O O O Si O Si O Si Si O Si O Si Si O O Si O O O O O O O Si O Si O O O O O O O O O O Hf O O O O O O Hf Hf O Hf Hf Hf Hf O Hf O O Hf Hf Hf O O O O O O Hf Hf O O O O O O O Hf O O Hf O O O O O Hf O Hf O O O O O O O Hf O Hf O Hf Hf O O O Hf O Hf Hf O Lu O O Li O O Li O O Lu Lu Li Li O Lu", "tags": "1110011111001010100011011001101010001010101110000111001010011011011101011112112112111111121112112111212211211121221112212111221212211211211122111111111111111111", "positions_angstrom": [[10.598, 8.622, 13.399], [3.314, 5.733, 13.01], [1.149, 7.532, 12.627], [3.596, 3.694, 6.584], [5.059, 10.08, 8.404], [8.724, 4.386, 11.703], [10.39, 5.698, 14.825], [10.506, 9.701, 12.113], [3.425, 2.127, 13.118], [1.748, 6.028, 12.556], [6.963, 6.134, 8.172], [6.933, 4.547, 8.462], [0.041, 9.226, 10.595], [4.485, 0.013, 5.194], [5.86, 6.004, 12.61], [4.47, 0.942, 7.708], [5.469, 0.66, 12.128], [0.477, 1.61, 7.851], [4.698, 9.013, 7.256], [1.615, 8.083, 7.043], [3.962, 8.232, 14.946], [10.271, 5.818, 9.292], [4.222, 6.594, 6.537], [10.186, 3.981, 11.15], [7.698, 3.625, 10.75], [10.227, 4.294, 7.193], [6.672, 10.283, 8.571], [3.07, 9.22, 10.802], [3.817, 0.649, 15.132], [5.058, 1.201, 6.191], [8.461, 3.825, 13.179], [3.952, 9.093, 5.793], [10.077, 10.484, 9.68], [4.401, 7.62, 5.256], [2.312, 8.982, 5.834], [0.42, 6.954, 6.971], [0.376, 4.89, 16.152], [8.428, 6.353, 7.469], [4.339, 3.272, 9.696], [5.656, 6.439, 7.28], [1.598, 8.842, 10.229], [4.059, 3.789, 8.132], [3.96, 1.263, 11.839], [3.535, 2.076, 10.472], [7.154, 3.223, 9.316], [4.502, 2.638, 5.74], [7.608, 0.792, 7.672], [0.862, 3.185, 7.668], [8.03, 2.126, 8.543], [7.979, 7.378, 10.855], [3.77, 8.033, 11.564], [0.659, 4.765, 10.141], [9.959, 5.845, 7.71], [2.048, 3.235, 6.568], [9.377, 8.091, 10.397], [10.395, 0.1, 8.105], [7.05, 6.967, 9.572], [1.39, 3.783, 9.095], [3.802, 5.15, 5.936], [4.163, 9.762, 9.697], [2.893, -0.002, 11.863], [8.996, 0.065, 7.243], [4.465, 4.442, 10.869], [4.579, 4.317, 17.209], [0.916, 9.347, 7.844], [4.679, 4.916, 12.432], [5.754, 2.515, 9.568], [7.083, 8.449, 11.74], [6.688, 1.162, 6.356], [1.741, 5.533, 11.024], [2.917, 7.122, 7.452], [8.443, 6.014, 11.688], [6.776, 8.113, 19.693], [1.654, 3.372, 19.088], [9.613, 9.662, 18.995], [6.952, 0.004, 23.738], [8.809, 5.101, 17.122], [1.074, 9.582, 14.317], [8.882, 5.781, 22.098], [10.248, 5.516, 18.649], [1.538, 1.412, 16.694], [10.146, 3.74, 21.356], [5.182, 3.841, 13.541], [7.148, 10.187, 12.835], [8.947, 2.35, 14.49], [8.776, 5.576, 15.019], [3.062, 1.08, 18.007], [5.785, 6.388, 18.879], [0.452, 2.219, 20.298], [5.48, 5.581, 22.607], [9.375, 7.343, 20.036], [5.738, 2.1, 20.812], [8.728, 7.202, 17.076], [3.793, 9.172, 22.566], [5.999, 9.843, 18.95], [10.521, 5.684, 20.782], [7.819, 7.359, 21.391], [3.976, 9.912, 19.677], [6.485, 1.492, 15.029], [8.975, 0.728, 16.183], [6.865, 4.582, 23.581], [3.403, 3.519, 16.33], [0.585, 7.282, 21.861], [5.712, 9.623, 22.547], [3.089, 8.162, 18.642], [4.979, 0.665, 17.45], [7.626, 2.447, 21.648], [6.38, 5.854, 20.823], [6.817, 1.428, 19.003], [3.917, 7.148, 20.174], [2.204, 2.244, 21.482], [1.323, 8.183, 19.548], [2.957, 0.316, 21.31], [6.278, 7.652, 22.718], [1.872, 7.002, 17.442], [10.349, 7.655, 18.195], [4.07, 2.001, 19.646], [6.598, 0.036, 20.93], [4.838, 3.868, 21.584], [4.336, 4.511, 18.846], [3.726, 6.312, 23.109], [3.111, 3.834, 20.419], [4.977, 5.844, 16.938], [10.455, 0.512, 17.577], [8.761, 9.038, 22.009], [10.105, 0.572, 21.453], [5.05, 8.296, 17.814], [9.117, 2.168, 23.687], [6.954, 9.888, 17.048], [2.053, 5.407, 21.075], [4.673, 1.058, 22.134], [4.746, 2.474, 14.892], [7.279, 5.249, 18.33], [8.395, 0.697, 22.568], [0.357, 2.366, 14.437], [10.405, 9.091, 20.857], [8.519, 3.824, 22.782], [9.647, 1.885, 18.802], [1.584, 0.594, 19.345], [2.903, 9.632, 17.17], [2.676, 7.44, 21.865], [1.671, 9.371, 21.614], [7.11, 1.666, 16.99], [4.976, 9.643, 15.994], [10.612, 9.117, 16.765], [1.87, 0.967, 14.1], [5.735, 3.232, 16.754], [8.385, 3.199, 16.381], [1.392, 5.04, 17.781], [8.98, 8.725, 13.765], [8.515, 0.966, 13.172], [1.352, 3.264, 15.922], [0.739, 5.164, 13.524], [6.338, 9.246, 14.404], [1.986, 8.238, 15.701], [8.568, 8.948, 15.83], [7.368, 5.361, 13.732], [8.496, 0.734, 19.67], [0.221, 7.294, 14.863], [5.03, 7.808, 13.131]]}, "run_times": ["melt and quench of 2 cells with the learned potential PET-MAD, 64 runs (160 atoms): 1,886 to 5,383 s each on 4 vCPUs (AMD EPYC, Intel Xeon).", "r²SCAN relaxation, 128 runs (160 atoms): 102 to 1,441 s each on 16 vCPUs (AMD EPYC, Intel Xeon).", "HSE06 single point, 4 runs (160 atoms): 375 to 519 s each on 16 vCPUs (AMD EPYC)."]}